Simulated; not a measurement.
{"formula": "TlSr2AtO6", "space_group": "R3", "property": "refractive index and optical absorption", "method": {"name": "r²SCAN by independent particles, moved to HSE06's gap, without excitons, local fields, phonons or spin–orbit coupling", "program": "dft", "known_error": "In our tests on 54 crystals with direct gaps over 1.2 eV, it missed the refractive index measured below the gap by 3% on average, while Abbe numbers were about a quarter too high, and absorption near the edge was often only half the measured."}, "notes": ["The onsets share the error of HSE06's gap. In our tests on ten halides of Tl or Pb, HSE06 without spin–orbit coupling missed the measured gap by 0.3 eV on average, either way.", "In our tests on five halides of Tl or Pb, HSE06's gap with the coupling was 0.4 to 1.0 eV narrower than the measured one.", "Coordinates of k are in the reciprocal axes of the conventional cell.", "The remaining notes are on the crystal's structure and ground state.", "Nearly all the compounds of At from which the hull is built are copies of like elements' compounds, so a missing competing phase is likelier than usual.", "Spin–orbit coupling, left out unless a result names it, is strong in At. In our r²SCAN tests it raised four astatides' formation energies by 0.2 eV per At atom, lowered KAtF₄'s by as much, and narrowed the astatides' gaps by up to 0.9 eV.", "The gap in r²SCAN is typically 20 to 30% too narrow, by our tests.", "With spin–orbit coupling a gap in r²SCAN is usually too narrow, so it needn't be nearer the real one than the gap without."], "caution": "Some of these results are doubtful; see the notes after them.", "values": {"refractive_index_at_long_wavelengths": 2.4, "electronic_permittivity": 5.77, "refractive_index_at_589_nm": 2.74, "refractive_index_at_589_nm_by_polarisation": {"across c": 2.76, "along c": 2.7}, "birefringence_at_long_wavelengths": 0.046, "birefringence_at_589_nm": 0.056, "abbe_number": null, "onset_of_direct_absorption_at_1_per_μm_eV": 2.51, "onset_above_band_gap_eV": 0.83, "onset_of_direct_absorption_at_10_per_μm_eV": 2.55, "direct_absorption_at_589_nm_per_μm": 0, "efficiency_of_an_ideal_solar_cell_0.5_μm_thick_by_direct_absorption_percent": 7.5}, "structure": {"cell": {"a": 6.036, "c": 14.757}, "sites": [["Tl", "3a", 0, 0, 0], ["Sr", "3a", 0, 0, 0.2342], ["Sr", "3a", 0, 0, 0.7356], ["At", "3a", 0, 0, 0.5031], ["O", "9b", 0.0048, 0.4111, 0.7637], ["O", "9b", 0.027, 0.6065, 0.2606]], "relaxed_in": "r²SCAN", "starting_structure": "a guess, made by putting other elements into another crystal's structure, with its cell estimated from like compounds, by learned potentials and a fit to DFT's volumes"}, "ground_state": {"method": "r²SCAN", "program": "dft", "energy_above_hull_meV_per_atom": 0, "magnetic_order": "none"}, "notes_on_the_results": {"notes": ["Every transition is moved up by 0.61 eV, which makes the least direct gap 2.51 eV, as in HSE06. The band gap in HSE06 is 1.68 eV, and without phonons nothing is absorbed between the two.", "The transition across r²SCAN's least direct gap, at the zone-boundary point k = (0.5, 0, 0.5), is allowed: its Kane energy 2|p|²/m is 1.68 eV, as a mean over polarisations (2.2 across c and 0.67 along c).", "Up to 10 eV, the mean ε₂, smoothed by 0.1 eV, has peaks of 8.0 at 2.8 eV, 6.2 at 5.1 eV, 6.3 at 6.2 eV and 3.3 at 9.1 eV.", "The mean index rises by 0.9358 from 656 to 486 nm, for an Abbe number of 1.9, which doesn't count, since the crystal absorbs at or near those wavelengths.", "Sunlight (AM1.5G) offers 23.0 mA/cm² above the band gap of 1.68 eV, of which a film 500 nm thick on a mirror, with no reflection at its front, absorbs 6.1 by direct transitions. With only the radiative loss of a perfect absorber with that gap, a film's efficiency would be 7.5%. With so indirect a gap a real film also absorbs with a phonon's help, as silicon does, and could be far more efficient.", "Spin–orbit coupling, which is left out, narrows the least direct gap by 0.27 eV, and may move the onsets by as much. A solar cell's efficiency could be far from this one."]}, "run_times": {"this_property": ["HSE06 single point with band energies (10 atoms, 98 k-points, bands at 3 k-points): 63 s on 16 vCPUs (Intel Xeon).", "r²SCAN single point with independent-particle optics, 2 runs (10 atoms, 5×5×5 k-mesh): 10 s (1 k-point for the optics, 26 empty bands) and 3.1 min (43 empty bands, k·p interpolation between the k-points) on 4 vCPUs (AMD EPYC).", "Together these used 30 vCPU-minutes."]}}